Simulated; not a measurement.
{"formula": "RhSbP", "space_group": "P2_1/c", "property": "point defect", "of": {"defect": "P vacancy"}, "method": {"name": "HSE06 supercell at one k-point, with the atoms held where r²SCAN left them after a search in PBEsol, and corrected for its size", "program": "VASP 6.6.1, with our DFT code for the band gap and the permittivities, and pydefect 0.10.1 for the correction"}, "notes": ["Charges from +3 to −1 were calculated, in a supercell of 72 atoms whose images lie 11.5 Å apart. There, at one mean-value k-point, away from Γ, VASP relaxed eight defect structures with PBEsol, and then, with r²SCAN, the best at each charge that the defect held. A relaxation stops, often at its first step in the second functional, once it is predicted to gain under 4 meV more in the first or 8 meV in the second, and that gain is counted. One that runs out of steps may have up to 50 meV left. The size correction (after Kumagai and Oba) uses a static permittivity of 30 to 32 by axis.", "This method can miss carriers that trap themselves on low-spin Co in its oxides, so it may miss one on Rh here, and a shallow level may in truth be deep.", "A shallow level's depth isn't the hybrid's own, since the model takes its mass and permittivity from the study in r²SCAN."], "caution": "Some of these results are doubtful; see the notes after them.", "values": {"host_band_gap_eV": 0.73, "stable_charges": [0, -1], "transition_levels": [{"charges": "0/-1", "above_valence_band_eV": 0.0, "below_conduction_band_eV": 0.73, "kind": "shallow acceptor"}]}, "structure": {"cell": {"a": 6.239, "b": 6.199, "c": 6.256, "beta": 113.52}, "sites": [["Rh", "4e", 0.2058, 0.0158, 0.2032], ["Sb", "4e", 0.3421, 0.6237, 0.1402], ["P", "4e", 0.1488, 0.1364, 0.8273]], "relaxed_in": "r²SCAN", "starting_structure": "a calculated one from the Alexandria database"}, "ground_state": {"method": "r²SCAN", "program": "our DFT code", "energy_above_hull_meV_per_atom": 0, "magnetic_order": "none"}, "notes_on_the_results": {"notes": ["VASP then ran HSE06 on two of the defect's structures and on the perfect cell, with the atoms held. Those are the states that were stable in r²SCAN or might become so, and the hybrid hasn't tested any other charge. The valence-band top is the perfect cell's highest level, moved by r²SCAN's step from its k-point to the true top, and the gap of 0.7 eV is HSE06's by our DFT code. These values leave out spin–orbit coupling, which narrows the ground state's gap by 0.04 eV.", "As the Fermi level rises through the gap, the defect's charge goes from 0 to −1. (0/−1) is shallow: no deeper state of its hole was found, and a hydrogen-like model with a calculated band mass of 0.33 free-electron masses binds it by under 0.01 eV. No positive state was found to be stable in the gap.", "Counting from the valence-band top, the study from r²SCAN's energies, in the same gap, has (0/−1) shallow, under 0.01 eV from the valence-band top by a hydrogen-like model.", "At a charge of −1, its 3 nearest Rh (at first 2.35 Å away) move about 0.15 Å outwards, and its nearest Sb (at first 2.56 Å away) moves about 0.4 Å inwards.", "In HSE06 some of the charge is in a band at a charge of 0, so that state is left out.", "These further numbers aren't settled. A state at a charge of 0 isn't counted, since some of the charge is in a band. If it is counted, then by HSE06's own states, at 0 and −1, (0/−1) lies 0.07 eV above the valence-band top. The energy of so spread a hole depends on the cell. At its one k-point, the perfect crystal's highest filled level lies 0.10 eV below the valence-band top, and the hole gains up to 0.10 eV by exchange with itself.", "The remaining notes are on the crystal's structure and ground state.", "Without spin–orbit coupling, a narrow gap in r²SCAN of a compound of Sb, Te, Hg or Tl can be too wide as well as too narrow."], "on_the_method": {"known_error": "This sort of defect wasn't checked systematically, but donors' levels deeper than 0.1 eV were 0.3 eV from measured ones on average, and anion vacancies' 0.5 eV."}}, "run_times": {"this_property": ["Our DFT code, r²SCAN single point (12 atoms, 48 k-points): 12 s on 4 vCPUs (AMD EPYC).", "Our DFT code, HSE06 single point with band energies (12 atoms, 72 k-points, bands at 8 k-points): 3.5 min on 16 vCPUs (AMD EPYC).", "Our DFT code, r²SCAN single point with band energies (12 atoms, 96 k-points, bands at 4 k-points): 10 s on 4 vCPUs (AMD EPYC).", "Our DFT code, r²SCAN DFPT Γ-point phonons, permittivity and Born charges with their ground state (12 atoms, 180 k-points, 900-point k-mesh for the density and further k-points of its own for the field's response): 3.4 min on 16 vCPUs (AMD EPYC).", "pydefect, finite-size charge corrections, 8 runs: 2 to 3 s each on 4 vCPUs (AMD EPYC), summing to 17 s.", "Its runs, timed or not, include those on the perfect crystal, and the semilocal search for the defect's structures."]}}